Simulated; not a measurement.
{"formula": "La2Ir3AlSi4", "space_group": "P-4m2", "property": "plasma frequency and Fermi velocity", "method": {"name": "r²SCAN", "program": "The DFT code and BoltzTraP2 26.3.1", "known_error": "In our tests on 28 metals, its plasma frequencies missed the measured ones by 13% in the median and were mostly too high, most of all in the magnets Fe and FeSn, at 1.7 and 2.6 times the measured."}, "notes": ["BoltzTraP2 interpolated the bands from 720 irreducible k-points. The sums over the Fermi surface are at 300 K, without spin–orbit coupling. The plasma frequency is Drude's, unscreened. All electrons are taken to have one mean free path λ, which isn't calculated. Correlations that make electrons heavier are left out."], "values": {"plasma_frequency_eV": 4.09, "rms_fermi_velocity_1e5_m_per_s": 4.58, "resistivity_times_mean_free_path_1e-16_ohm_m2": 14.3, "lowest_plasma_frequency_eV": 2.28, "highest_plasma_frequency_eV": 4.74, "resistivity_times_mean_free_path_along_best_axis_1e-16_ohm_m2": 11.0, "resistivity_times_mean_free_path_along_worst_axis_1e-16_ohm_m2": 37.0}, "structure": {"cell": {"a": 4.198, "c": 10.21}, "sites": [["La", "2g", 0, 0.5, 0.2578], ["Ir", "1a", 0, 0, 0], ["Ir", "2g", 0, 0.5, 0.6203], ["Al", "1b", 0.5, 0.5, 0], ["Si", "1c", 0.5, 0.5, 0.5], ["Si", "1d", 0, 0, 0.5], ["Si", "2g", 0, 0.5, 0.859]], "relaxed_in": "r²SCAN", "starting_structure": "a calculated one from the Alexandria database"}, "ground_state": {"method": "r²SCAN", "program": "dft", "energy_above_hull_meV_per_atom": 59, "magnetic_order": "none"}, "notes_on_the_results": {"notes": ["The plasma frequency is 4.74 eV in the ab plane and 2.28 along c, with a root mean square of 4.09. On their own k-mesh, these sums have 0.55 states per eV and atom at the Fermi level.", "The resistivity times λ is 11.0 × 10⁻¹⁶ Ω m² in the ab plane and 37.0 along c, with a harmonic mean of 14.3."]}, "run_times": {"this_property": ["r²SCAN single point with band energies (10 atoms, 256 k-points, bands at 50 k-points): 25 s on 4 vCPUs (AMD EPYC).", "r²SCAN single point with band energies, 6 runs (10 atoms, 256 k-points): from 12 s (bands at 288 k-points) to 26 s (bands at 720 k-points) on 16 vCPUs (AMD EPYC), summing to 1.7 min.", "BoltzTraP2, band interpolation and Boltzmann transport, 4 runs (10 atoms, 7 bands): from 5 s (50 irreducible k-points) to 9 s (720 irreducible k-points) on 4 vCPUs (AMD EPYC), summing to 25 s.", "Together these used 31 vCPU-minutes."]}}